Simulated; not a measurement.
{"material": "A free film of polar orthorhombic (Pca2₁) Hf0.5Zr0.5O2 with (110) faces, 8 layers of cations thick, at its crystal's own lattice, bare", "series": ["A free film of Hf0.5Zr0.5O2, about 1.5 nm thick, at its crystal's own lattice, bare. What changes is the phase and its face.", "A free film of a compound in the phase polar orthorhombic (Pca2₁) with (110) faces, 8 layers of cations thick, at its crystal's own lattice, bare. What changes is the compound.", "A free film of Hf0.5Zr0.5O2 with faces that come from the fluorite cube's {110}, 8 layers of cations thick, at its crystal's own lattice, bare. What changes is the phase and its face.", "A free film of polar orthorhombic (Pca2₁) Hf0.5Zr0.5O2 with (110) faces, at its crystal's own lattice, bare. What changes is the thickness.", "A free film of polar orthorhombic (Pca2₁) Hf0.5Zr0.5O2 with (110) faces, 8 layers of cations thick, bare. What changes is the strain.", "A free film of polar orthorhombic (Pca2₁) Hf0.5Zr0.5O2 with (110) faces, 8 layers of cations thick, at its crystal's own lattice, with both faces ended alike. What changes is the ending.", "A free film of polar orthorhombic (Pca2₁) Hf0.5Zr0.5O2 with (110) faces, 8 layers of cations thick, at its crystal's own lattice, bare. What changes is the cell, in which a larger one allows more reconstructions."], "method": "Plane-wave PAW DFT in VASP 6.6.1, with static nuclei and a 600 eV cutoff, on a neutral periodic film of Zr8Hf8O32 with 14 Å of vacuum and a dipole correction. It was cut from the crystal's r²SCAN+rVV10 structure (indexed on a cell of 5.249, 5.038 and 5.061 Å at 90.0°, 90.0° and 90.0°), with a face of 5.061 × 7.274 Å at 90.0°. Hf and Zr fill alternate planes, which cross the film. Energies are on a 2×1 k-mesh that is shifted off Γ. Levels are on a 2×2 one with Γ, which can miss a band's edge, and so are HSE06's energies, as differences from r²SCAN+rVV10's. One-shot HSE06 is HSE06's energy and levels on r²SCAN+rVV10's orbitals, without self-consistency. There is no vibrational energy, substrate or electrode. The learned potential PET-MAD, with an electrostatic term of ours, relaxed 237 arrangements of a face on 1 cut between the layers of cations, with the inside held, and then 10 whole films. It also relaxed 7 starts made from the forms that like films take at another thickness or strain, in a smaller cell or in a like compound, or from its own with Hf and Zr exchanged. With steps from PET-MAD, r²SCAN+rVV10 relaxed 1 structure. No larger cell was searched, and no other phase unless this film or a like one fell into it. Every atom was free, with no symmetry. The other functionals' values are single points on that structure and on its crystal's. By our own marks, a film keeps its phase if at most a twentieth of its middle layers' bonds break, as few are new, and as vectors they lie within 0.35 Å of the crystal's on average. A bond that moves by over 1.2 Å counts as broken.", "known_errors": ["r²SCAN+rVV10's bare surface energies, as means over Wulff shapes, against 17 measured on oxides, nearly all by calorimetry on powders: 28% off on average (our mark is 25%), and 7 are too large in size; the changes between them are 79% off (mark 50%), and 37 of 49 go the right way. This missed our marks. The measurements disagree too: monoclinic ZrO2 has 3.45 J/m² by its heat of solution (Radha et al., 2009), and 1.93 by that of adsorbing water (Drazin and Castro, 2015).", "r²SCAN+rVV10's shifts of the outer atoms, against 18 from diffraction on TiO2, Al2O3, MgO and ZnO: 64% off on average (our mark is 40%), and 12 are too large in size; 16 of 18 have the right sign. This missed our marks.", "The crystals' ionisation energies in HSE06, one-shot or self-consistent, against 9 from photoemission on oxides and GaN: 7% off on average (our mark is 10%), and 3 are too large in size; the changes between them are 71% off (mark 50%), and 24 of 27 go the right way. This missed our marks.", "A search with twice the effort, from another seed, found a lower form, by over 0.02 J/m², in 0 of 40 bare films that keep their phase. The largest gain was 0.00 J/m², or 0% of their mean surface energy.", "The records give the forms so found, but a film with no such start may have missed as much.", "In PBEsol, Quantum ESPRESSO's energies for each area differ from VASP's by 1.1% on average, in 82 of our bare films.", "On average over the 306 of our bare Hf0.5Zr0.5O2 films that had both, one-shot HSE06 differs from self-consistent HSE06 by 0.2% in the energy for each area, +0.05 eV (+0.6%) in the ionisation energy and +0.13 eV (+2.4%) in the gap."], "thickness_at_the_crystal's_density_nm": 1.45, "r²SCAN+rVV10_phase": "Of the 78 bonds that its middle has as cut, it has broken 0, and it has made 0 new. As vectors they lie 0.08 Å from the crystal's. The coordination there is 6.8. So it keeps its phase.", "energies": {"about": "The film's energy over that of its crystal, for the area of its two faces, so it's their mean.", "surface_energy_J_per_m2": {"r²SCAN+rVV10": 1.963, "r²SCAN": 1.722, "PBEsol": 1.591, "LDA": 1.784, "one-shot HSE06": 1.592, "HSE06": 1.589, "spread_as_percent_of_the_main_value": 19}, "the_compound's_usual_phase": "monoclinic (P2₁/c)", "the_film's_energy_over_that_phase's_crystal_meV_per_cation": {"r²SCAN+rVV10": 603.0, "r²SCAN": 550.0, "PBEsol": 512.8, "LDA": 556.3, "one-shot HSE06": 524.0, "HSE06": 523.6}, "its_own_crystal's_part_of_that_meV_per_cation": {"r²SCAN+rVV10": 39.3, "r²SCAN": 55.3, "PBEsol": 55.8, "LDA": 43.9, "one-shot HSE06": 66.7, "HSE06": 67.1}}, "r²SCAN+rVV10_stress": {"about": "The film's stress beyond its crystal's, as the mean of its two faces. It's positive where a face would shrink, and x is along the cell's first axis.", "surface_stress_N_per_m": {"xx": -2.6, "yy": 0.74, "xy": -0.01}}, "r²SCAN+rVV10_polarisation": {"cations'_mean_shift_against_the_anions_along_x_y_and_the_normal_A": {"in_the_crystal": [-0.289, 0.0, 0.0], "in_the_film's_middle": [-0.285, 0.0, 0.0]}, "about_that_shift": "The film's is the crystal's, plus the mean change in each middle cation's offset from the centre of the 8 anions that are its nearest in the unstrained crystal.", "that_shift_in_the_middle_along_the_crystal's_as_percent_of_it": 99}, "levels_eV": {"the_top's_vacuum_over_the_bottom's": {"r²SCAN+rVV10": 0.0, "r²SCAN": 0.0, "PBEsol": 0.01, "LDA": 0.01, "HSE06": 0.0}, "about_the_edges": "Against the vacuum beside each face. The film's own edges are its last filled and first empty levels, wherever in the film they lie. The crystal's edges are those of the bulk, placed by the mean potential at the middle layers' cations, so they leave out surface states and confinement.", "the_film's_own_edges": {"r²SCAN+rVV10": {"top": {"ionisation_energy": 5.84, "electron_affinity": 1.82}, "bottom": {"ionisation_energy": 5.84, "electron_affinity": 1.82}, "gap": 4.02}, "one-shot HSE06": {"top": {"ionisation_energy": 6.59, "electron_affinity": 1.37}, "bottom": {"ionisation_energy": 6.59, "electron_affinity": 1.37}, "gap": 5.22}, "HSE06": {"top": {"ionisation_energy": 6.51, "electron_affinity": 1.41}, "bottom": {"ionisation_energy": 6.52, "electron_affinity": 1.42}, "gap": 5.1}}, "the_crystal's_edges": {"r²SCAN+rVV10": {"top": {"ionisation_energy": 6.15, "electron_affinity": 1.57}, "bottom": {"ionisation_energy": 6.16, "electron_affinity": 1.57}, "gap": 4.58}, "one-shot HSE06": {"top": {"ionisation_energy": 6.9, "electron_affinity": 1.07}, "bottom": {"ionisation_energy": 6.91, "electron_affinity": 1.08}, "gap": 5.83}, "HSE06": {"top": {"ionisation_energy": 6.83, "electron_affinity": 1.1}, "bottom": {"ionisation_energy": 6.83, "electron_affinity": 1.11}, "gap": 5.73}}}, "r²SCAN+rVV10_structure": {"about": "Coordinations are Hoppe's effective ones, with their weighted bond lengths. An anion's charge is Bader's, with its hydrogens'. A face's anions are those down to 1.2 Å under its outer layer of cations.", "space_group_within_0.05_A": "P2_1", "its_cut_leaves_two_like_faces": true, "the_crystal": {"coordination": 6.8, "bond_A": 2.139, "bader_charge_e": 2.67, "anions": ["4 O on 3 cations at 2.11 Å, -1.33 e", "4 O on 4 cations at 2.18 Å, -1.34 e"]}, "layers_of_cations_from_the_top": {"coordination": [5.3, 6.6, 6.9, 6.8, 6.8, 6.9, 6.6, 5.3], "bond_A": [2.068, 2.132, 2.135, 2.14, 2.14, 2.135, 2.132, 2.068], "bader_charge_e": [2.59, 2.66, 2.67, 2.67, 2.67, 2.67, 2.66, 2.59]}, "spacings_between_them_A": [1.297, 2.226, 1.483, 2.13, 1.483, 2.226, 1.296], "their_changes_from_the_crystal's_percent": [-17.7, 8.1, -5.9, 3.5, -5.9, 8.1, -17.8], "each_face's_anions_and_any_foreign_ones_inside": {"top": ["1 O on 2 cations at 2.00 Å, -1.26 e", "4 O on 3 cations at 2.11 Å, -1.31 e"], "bottom": ["1 O on 2 cations at 2.00 Å, -1.26 e", "4 O on 3 cations at 2.11 Å, -1.31 e"]}, "cell_A": [[5.061, 0.0, 0.0], [0.0, 7.274, 0.0], [0.0, 0.0, 27.0]], "fractional_positions": {"O": "0.5084 0.5211 0.7416; 0.0696 0.1264 0.7408; 0.9907 0.5086 0.7351; 0.5815 0.0078 0.7217; 0.1017 0.7953 0.6931; 0.4939 0.2965 0.6638; 0.5989 0.6876 0.6601; 0.9903 0.2893 0.6600; 0.4974 0.9991 0.6085; 0.1067 0.6083 0.6081; 0.9958 0.9860 0.6045; 0.6121 0.4895 0.5753; 0.1120 0.2779 0.5596; 0.4970 0.7823 0.5295; 0.9974 0.7663 0.5264; 0.6057 0.1583 0.5263; 0.1057 0.0874 0.4736; 0.4975 0.4795 0.4735; 0.9970 0.4634 0.4704; 0.6122 0.9679 0.4403; 0.1117 0.7562 0.4246; 0.4959 0.2597 0.3954; 0.6065 0.6376 0.3918; 0.9974 0.2468 0.3914; 0.4903 0.9567 0.3399; 0.0987 0.5581 0.3398; 0.9938 0.9494 0.3361; 0.6018 0.4507 0.3067; 0.0807 0.2382 0.2780; 0.4904 0.7375 0.2648; 0.5690 0.1199 0.2591; 0.0080 0.7249 0.2584", "Zr": "0.7433 0.7418 0.7261; 0.2405 0.0511 0.6766; 0.7409 0.2349 0.5970; 0.2451 0.5278 0.5370; 0.7451 0.7179 0.4629; 0.2409 0.0107 0.4029; 0.7405 0.1949 0.3234; 0.2431 0.5041 0.2738", "Hf": "0.7594 0.2824 0.7235; 0.2471 0.5275 0.6770; 0.7499 0.7596 0.5917; 0.2472 0.0106 0.5418; 0.7471 0.2351 0.4581; 0.2500 0.4861 0.4082; 0.7468 0.7185 0.3228; 0.2593 0.9637 0.2764"}}, "run_times": ["a crystal's r²SCAN+rVV10 relaxation in VASP, with steps from PET-MAD, 2 runs (12 atoms): 219 to 255 s each on 16 vCPUs (AMD EPYC).", "a search of the faces with the learned potential PET-MAD, 2 runs (48 atoms): 135 to 200 s each on 16 vCPUs (AMD EPYC, Intel Xeon).", "a film's r²SCAN+rVV10 relaxation in VASP, with steps from PET-MAD (48 atoms): 415 s on 16 vCPUs (AMD EPYC).", "relaxations with the learned potential PET-MAD, 3 runs (48 atoms): 49 to 72 s each on 8 vCPUs (Intel Xeon).", "a film's single points in VASP, in r²SCAN+rVV10, r²SCAN, PBEsol and the LDA, with Bader's charges by critic2 (48 atoms): 600 s on 16 vCPUs (AMD EPYC).", "a film's one-shot HSE06 single point in VASP, after one in r²SCAN+rVV10 (48 atoms): 728 s on 16 vCPUs (AMD EPYC).", "a film's HSE06 single point in VASP, after one in r²SCAN+rVV10 (48 atoms): 4,729 s on 32 vCPUs (AMD EPYC).", "a crystal's single points in VASP, in r²SCAN+rVV10, r²SCAN, PBEsol and the LDA, with Bader's charges by critic2 (12 atoms): 133 s on 8 vCPUs (AMD EPYC).", "a crystal's one-shot HSE06 single point in VASP, after one in r²SCAN+rVV10, 3 runs (12 atoms): 177 to 210 s each on 8 vCPUs (AMD EPYC).", "a crystal's HSE06 single point in VASP, after one in r²SCAN+rVV10, 3 runs (12 atoms): 884 to 1,308 s each on 32 vCPUs (AMD EPYC).", "a crystal's single points in VASP, in r²SCAN+rVV10, r²SCAN, PBEsol and the LDA, with Bader's charges by critic2, 2 runs (12 atoms): 215 to 322 s each on 16 vCPUs (AMD EPYC)."]}